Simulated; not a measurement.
{"formula": "Ba3CaTe2O9", "space_group": "P-3m1", "property": "orbital make-up of the electronic states", "method": {"name": "r²SCAN, with Löwdin's projections of the states", "program": "our DFT code", "known_error": "In our tests on 61 crystals, our DFT code and VASP agreed within 0.05 eV on a centre and 1 point on a share nine times in ten, but another choice of orbitals often changes a share by 10 to 60% of itself, and typically moves a centre by 0.1 eV, or by 0.3 for an early metal's d and 0.7 for a metal's p."}, "notes": ["Our DFT code projects the states on free atoms' orbitals, made orthogonal by Löwdin's method, and our own script averages over energy, so counts and shares are approximate.", "A shell's centre is the mean energy of the middle 80% of its filled states, over all its element's atoms, and its marks are the means around their 10% and 90% points. Its count includes its share of the bonds, so a formally empty shell has one too.", "What a shell has below the lowest energy that is counted, as in the 2s bands of N, O and F, is left out, so its count can be short.", "Energies are from the Fermi level, and states are counted down to −12 eV, or −17 for Ba 5p and Te 5s. A shell may have gaps between its marks, so its centre is a mean and needn't be a level. Weight in a distant band can pull a mark far out, and the centre too.", "Densities of states are of both spins, and are converged to about 5%, except beside narrow peaks and in dips. Those at the Fermi level are averaged over about 0.1 eV, so beside a steep edge they take in its tail.", "The rest of the states lies in shells that aren't named, such as most elements' outer s, or in no orbital, as between the atoms. Most metals' empty p shells aren't projected on, so their neighbours' counts and shares take in part of that weight.", "The empty d shells of Ba and Ca are projected on for the shares, and not for the counts.", "The d shells of Ba and Ca are wide enough to take in part of the neighbours' states, so their weight at the Fermi level can be too high.", "These states are calculated without spin–orbit coupling, which would split Ba 5p and Te 5p."], "caution": "The crystal's structure or ground state is in some doubt; see the notes after the results.", "values": {"filled_shells": {"Ba 5p": {"electrons_per_atom": 5.9, "centre_eV": -13.45, "lower_mark_eV": -13.6, "upper_mark_eV": -13.1}, "Te 5s": {"electrons_per_atom": 1.1, "centre_eV": -9.86, "lower_mark_eV": -12.8, "upper_mark_eV": -1.0}, "Te 5p": {"electrons_per_atom": 1.5, "centre_eV": -7.1, "lower_mark_eV": -8.0, "upper_mark_eV": -3.9}, "O 2p": {"electrons_per_atom": 5.1, "centre_eV": -4.38, "lower_mark_eV": -7.0, "upper_mark_eV": -3.2}}, "states_at_the_fermi_level_per_eV_per_atom": 0.01, "mean_states_per_eV_per_atom_in_ranges_from_the_fermi_level": {"−1.5 to 0 eV": 0.064, "−0.3 to 0 eV": 0.014, "0 to 0.3 eV": 0.015, "0 to 1.5 eV": 0.073}, "shares_at_the_fermi_level_percent": {"O 2p": 54, "Te 5s": 27, "Te 5p": 9, "Ca 3d": 3, "the rest": 7}, "states_at_the_fermi_level_per_eV_per_atom_of_its_element": {"Ba 5d": 0.0, "Ca 3d": 0.004, "Te 5s": 0.02, "Te 5p": 0.007, "O 2p": 0.009}}, "structure": {"cell": {"a": 6.024, "c": 7.321}, "sites": [["Ba", "1a", 0, 0, 0], ["Ba", "2d", "1/3", "2/3", 0.3291], ["Ca", "1b", 0, 0, 0.5], ["Te", "2d", "1/3", "2/3", 0.8274], ["O", "3e", 0.5, 0, 0], ["O", "6i", 0.1793, 0.8207, 0.6778]], "relaxed_in": "r²SCAN", "starting_structure": "a calculated one from the Alexandria database"}, "ground_state": {"method": "r²SCAN", "program": "our DFT code", "energy_above_hull_meV_per_atom": 96, "magnetic_order": "none"}, "notes_on_the_results": {"notes": ["Within 1.5 eV of the Fermi level the density of states, per eV and atom and averaged over about 0.1 eV, is highest (0.12) at +0.65 eV. Within 1.5 eV of the Fermi level it is lowest (0.003) at +0.05 eV.", "The remaining notes are on the crystal's structure and ground state.", "The ground state's bands, in r²SCAN, touch or overlap only slightly, and that functional can close a real gap."]}, "run_times": {"this_property": ["Our DFT code, r²SCAN single point with density of states, 2 runs (15 atoms, 144 k-points, 1,521-point k-mesh for the density of states): 24 to 25 s each on 16 vCPUs (AMD EPYC).", "Of these, the runs added for the analysis of the shells (methods run: r²SCAN) used 6.7 vCPU-minutes.", "Of these, the runs added for the analysis of the Fermi level (methods run: r²SCAN) used 6.4 vCPU-minutes.", "A calculation may also rest on runs that weren't added for it."]}}